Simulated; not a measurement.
{"formula": "HfW2O8", "space_group": "P-3m1", "property": "Seebeck coefficient against doping and temperature", "of": {"carriers": "holes"}, "method": {"name": "Boltzmann equation at a constant relaxation time, on r²SCAN's bands with spin–orbit coupling and without rVV10", "program": "The DFT code and BoltzTraP2 26.3.1", "known_error": "In our only tests with gaps over 1 eV in r²SCAN, on three oxides and TiCoSb, whose gaps reach 2.2 eV, it fell short of all 14 measured coefficients, typically by a third."}, "notes": ["BoltzTraP2 interpolated the bands from 54 k-points that symmetry leaves distinct, and misses further points near the edges by about 2 meV.", "Each mass is that of one parabolic band with as many holes and the same conductivity or Seebeck coefficient.", "The values without an axis are for grains of all orientations side by side.", "While one sign of carrier conducts, the coefficient depends on how the relaxation time changes with energy, and not on its length. The second set of values has scattering in proportion to the density of states, which in doped crystals missed measurements by more, nearly always falling short, and sometimes had the wrong sign.", "Doping only moves the Fermi level in the static crystal's bands, which is crude at 10²¹ per cm³. Phonon drag and polarons are left out, and whether the crystal can be so doped or so heated isn't calculated.", "The remaining notes are on the crystal's structure and ground state.", "In a wide-gap oxide of Ti, V, Nb, Ta, Mo or W, the gap in r²SCAN+rVV10 is typically 0 to 15% below the measured edge of absorption, by our tests.", "With spin–orbit coupling a gap in r²SCAN+rVV10 is usually too narrow, so it needn't be nearer the real one than the gap without."], "caution": "Some of these results are doubtful; see the notes after them.", "values": {"net_doping_per_cm3": [1e+18, 1e+19, 1e+20, 1e+21], "seebeck_coefficient_microvolt_per_K": {"300 K": [780, 582, 384, 191], "600 K": [846, 648, 450, 253], "900 K": [884, 686, 488, 290]}, "seebeck_coefficient_with_scattering_by_density_of_states_microvolt_per_K": {"300 K": [712, 514, 320, 148], "600 K": [811, 613, 415, 222], "900 K": [862, 663, 465, 269]}, "seebeck_coefficient_by_axis_microvolt_per_K": {"a": {"300 K": [778, 579, 381, 187], "600 K": [844, 645, 447, 250], "900 K": [886, 688, 489, 292]}, "c": {"300 K": [788, 589, 392, 200], "600 K": [852, 654, 456, 258], "900 K": [881, 683, 484, 286]}}, "conductivity_over_relaxation_time_1e18_per_ohm_m_s": {"300 K": [0.0068, 0.068, 0.67, 6.2], "600 K": [0.0047, 0.047, 0.47, 4.5], "900 K": [0.0036, 0.036, 0.36, 3.5]}, "conductivity_over_relaxation_time_by_axis_1e18_per_ohm_m_s": {"a": {"300 K": [0.0072, 0.071, 0.71, 6.5], "600 K": [0.0048, 0.048, 0.48, 4.6], "900 K": [0.0037, 0.037, 0.37, 3.6]}, "c": {"300 K": [0.0061, 0.061, 0.6, 5.6], "600 K": [0.0045, 0.045, 0.45, 4.3], "900 K": [0.0035, 0.035, 0.35, 3.4]}}, "fermi_level_below_the_valence_band_top_eV": {"300 K": [-0.17, -0.11, -0.05, 0.02], "600 K": [-0.4, -0.28, -0.16, -0.04], "900 K": [-0.65, -0.48, -0.3, -0.11]}, "conductivity_mass_in_electron_masses": {"300 K": [4.1, 4.1, 4.2, 4.6], "600 K": [6.0, 6.0, 6.0, 6.3], "900 K": [7.7, 7.7, 7.8, 8.0]}, "seebeck_mass_in_electron_masses": {"300 K": [9.2, 9.2, 9.2, 8.9], "600 K": [7.7, 7.7, 7.7, 7.5], "900 K": [6.9, 6.9, 6.9, 6.8]}, "highest_power_factor_over_relaxation_time_1e10_W_per_m_K2_s": {"300 K": 23, "600 K": 29, "900 K": 30}, "doping_at_that_power_factor_per_cm3": {"300 K": 1e+21, "600 K": 1e+21, "900 K": 1e+21}, "seebeck_coefficient_at_that_power_factor_microvolt_per_K": {"300 K": 191, "600 K": 253, "900 K": 290}, "gap_of_these_bands_eV": 4.1}, "structure": {"cell": {"a": 5.896, "c": 5.618}, "sites": [["Hf", "1a", 0, 0, 0], ["W", "2d", "1/3", "2/3", 0.3063], ["O", "2d", "1/3", "2/3", 0.6127], ["O", "6i", 0.1665, 0.8335, 0.2066]], "relaxed_in": "r²SCAN+rVV10", "starting_structure": "a calculated one from the Open Quantum Materials Database"}, "ground_state": {"method": "r²SCAN+rVV10", "program": "dft", "energy_above_hull_meV_per_atom": 77, "magnetic_order": "none"}, "notes_on_the_results": {"notes": ["The bands have a gap of 4.10 eV, against a gap of 4.26 eV without spin–orbit coupling.", "Within 0.3 eV of their top, the valence bands have maxima at Γ (one valley), at a point near k = (0, 0.37, 0.18) (6 valleys, 0.01 eV lower), at Γ (one valley, shared by 2 bands, 0.08 eV lower), at Γ (one valley, 0.12 eV lower) and further off at other points. Here k is in the reciprocal axes of the conventional cell. Valleys with a barrier of under 15 meV between them count as one.", "The highest power factor is sought among the dopings of 10¹⁷ to 10²¹ per cm³ that give the coefficient the carriers' own sign, and leave the Fermi level within 0.5 eV of the gap. At 300, 600 and 900 K it is still rising at one of those limits."]}, "run_times": {"this_property": ["r²SCAN single point, 2 runs (11 atoms): 6 s (4×4×4 k-mesh) and 10 s (336 k-points) on 4 vCPUs (AMD EPYC).", "r²SCAN single point with band energies, 3 runs (11 atoms, 4×4×4 k-mesh): from 5 s (bands at 27 k-points) to 9 s (bands at 24 k-points) on 4 vCPUs (AMD EPYC), summing to 22 s.", "r²SCAN+SOC single point with band energies, 2 runs (11 atoms, 4×4×4 k-mesh): 12 s (bands at 42 k-points) and 15 s (bands at 44 k-points) on 16 vCPUs (Intel Xeon).", "BoltzTraP2, band interpolation and Boltzmann transport (11 atoms, 12 bands, 54 irreducible k-points): 7 s on 4 vCPUs (AMD EPYC).", "BoltzTraP2, band interpolation and search for valleys (11 atoms, 12 bands, 54 irreducible k-points): 3 s on 4 vCPUs (AMD EPYC).", "Together these used 10 vCPU-minutes."]}}